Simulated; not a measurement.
{"formula": "Y4Pd15Sb", "space_group": "P4/mmm", "property": "electric field gradients and quadrupole couplings", "method": {"name": "r²SCAN", "program": "our DFT code", "known_error": "In our tests on 74 crystals, 83 quadrupole couplings of various elements lay typically 10% from the measured ones, and within 25% four times in five, though small ones can be far off."}, "notes": ["The gradients are for atoms at rest. Vzz is the tensor's principal value of largest size. A coupling is the size of eQVzz/h, for the isotope's tabulated quadrupole moment Q (Stone, IAEA, INDC(NDS)-0833, 2021). A site's number counts its element's sites in the structure's order.", "Spin–orbit coupling is left out, which can move the gradients at and beside Sb. In our tests it moved some heavy elements' by next to nothing, and Bi's in Bi₂Se₃ by over half."], "caution": "Some of these results are doubtful; see the notes after them.", "structure": {"cell": {"a": 4.086, "c": 20.327}, "sites": [["Y", "2g", 0, 0, 0.1986], ["Y", "2g", 0, 0, 0.3993], ["Pd", "1c", 0.5, 0.5, 0], ["Pd", "2e", 0, 0.5, 0.5], ["Pd", "2h", 0.5, 0.5, 0.1948], ["Pd", "2h", 0.5, 0.5, 0.3986], ["Pd", "4i", 0, 0.5, 0.0945], ["Pd", "4i", 0, 0.5, 0.2976], ["Sb", "1a", 0, 0, 0]], "relaxed_in": "r²SCAN", "starting_structure": "a guess, made by putting other elements into another crystal's structure, and relaxing or resizing it with learned potentials"}, "values": {"sites": {"Y1": {"Vzz_1e21_V_per_m2": 0.94, "asymmetry": 0.0}, "Y2": {"Vzz_1e21_V_per_m2": 0.06, "asymmetry": 0.0}, "Pd1": {"Vzz_1e21_V_per_m2": -9.04, "asymmetry": 0.0, "isotope": "105Pd", "quadrupole_coupling_size_MHz": 144, "highest_NQR_line_MHz": 43.3}, "Pd2": {"Vzz_1e21_V_per_m2": -10.1, "asymmetry": 0.12, "isotope": "105Pd", "quadrupole_coupling_size_MHz": 162, "highest_NQR_line_MHz": 48.4}, "Pd3": {"Vzz_1e21_V_per_m2": -10.2, "asymmetry": 0.0, "isotope": "105Pd", "quadrupole_coupling_size_MHz": 162, "highest_NQR_line_MHz": 48.7}, "Pd4": {"Vzz_1e21_V_per_m2": -10.5, "asymmetry": 0.0, "isotope": "105Pd", "quadrupole_coupling_size_MHz": 168, "highest_NQR_line_MHz": 50.4}, "Pd5": {"Vzz_1e21_V_per_m2": -9.04, "asymmetry": 0.18, "isotope": "105Pd", "quadrupole_coupling_size_MHz": 144, "highest_NQR_line_MHz": 43.0}, "Pd6": {"Vzz_1e21_V_per_m2": -10.5, "asymmetry": 0.1, "isotope": "105Pd", "quadrupole_coupling_size_MHz": 167, "highest_NQR_line_MHz": 50.1}, "Sb": {"Vzz_1e21_V_per_m2": 0.4, "asymmetry": 0.0, "Vzz_axis": "along c", "isotope": "121Sb", "quadrupole_coupling_size_MHz": 5.3, "highest_NQR_line_MHz": 1.59}}}, "ground_state": {"method": "r²SCAN", "program": "our DFT code", "energy_above_hull_meV_per_atom": 7, "magnetic_order": "none"}, "notes_on_the_results": {"notes": ["At Sb, a coarser mesh of k-points changes the gradient by 6%.", "By Löwdin's projections, Sb's p orbital along the axis of Vzz holds 1.02 electrons, and the two across it 1.03 each on average. These counts move charge from anions to cations, so they compare only between sites with like neighbours, and to about 0.03 electron. In our tests an imbalance of under 0.2 electron followed the gradient poorly.", "The gradient at Pd1, Pd2, Pd3, Pd4, Pd5 and Pd6 is what is left of large parts that cancel. In our repeats of gradients over 0.3 × 10²¹ V/m² that passed our other checks, our DFT code's and VASP's sizes differed by over a quarter at 3 of 36 sites of Pd and 12 of 55 of Pt.", "At Y1, Y2, Pd1, Pd2, Pd3, Pd4, Pd5 and Pd6, a coarser mesh of k-points may change the gradient by up to a quarter, or by 0.04 × 10²¹ V/m² where it is small."]}, "run_times": {"this_property": ["Our DFT code, r²SCAN single point with electric field gradients, 2 runs (20 atoms): 16 s (576 k-points) and 26 s (288 k-points) on 16 vCPUs.", "Our DFT code, r²SCAN single point (20 atoms, 676 k-points): 54 s on 16 vCPUs (Intel Xeon).", "Together these used 26 vCPU-minutes."]}}